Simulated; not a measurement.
{"formula": "Be", "space_group": "P6_3/mmc", "property": "the elastic constants, and the bulk, shear and Young's moduli", "method": {"name": "small strains, starting from the crystal as relaxed in vdW-DF-cx", "program": "VASP 6.6.1", "run_in": "vdW-DF-cx", "as_run": ["VASP strained the relaxed crystal, in vdW-DF-cx."], "in_general": "The cell is strained slightly along each independent direction, its atoms are relaxed, and the elastic constants are read from the stresses, in the ground state's own method and magnetic order. The moduli are Hill's means for a dense polycrystal at 0 K. They say how a perfect crystal gives at first, and nothing of when it yields or breaks. Our DFT code, VASP or ABINIT gives the forces and stresses, and our own scripts fit the constants to them. Outside our DFT code they also relax the atoms, and they correct VASP's stress for its cutoff."}, "notes": ["VASP strained the relaxed crystal, in vdW-DF-cx."], "values": {"bulk_modulus_in_GPa": 115, "shear_modulus_in_GPa": 154, "Young's_modulus_in_GPa": 320}, "structure": {"cell": {"a": 2.275, "c": 3.575}, "sites": [["Be", "2c", "1/3", "2/3", 0.25]], "relaxed_in": "vdW-DF-cx", "starting_structure": "a measured one from the Crystallography Open Database"}, "notes_on_the_results": {"notes": ["Elastic constants in GPa (atoms relaxed under strains of about 2%, x along a and y in the plane of a and b): C₁₁ = 300, C₁₂ = 20.4, C₁₃ = 9.1, C₃₃ = 362, C₄₄ = 163.", "A polycrystal, by Hill's mean: bulk modulus 115 GPa, shear modulus 154 GPa, Young's modulus 320 GPa, Poisson's ratio 0.04."]}, "run_times": {"this_calculation": ["The learned potential PET-OMat, finite-difference Hessian to precondition DFT's relaxation, 4 runs (2 atoms): 1 to 8 s each on 4 vCPUs (Intel Xeon), summing to 17 s.", "VASP, vdW-DF-cx relaxation in a fixed cell for the elastic constants, 4 runs (2 atoms, 29,808 k-points): from 23 s (1 step) to 4.1 min (3 steps) on 16 vCPUs, summing to 8.9 min.", "Together these used 2.4 vCPU-hours."]}}